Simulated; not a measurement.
{"material": "amorphous Ge₃₉Te₆₁", "family": "infrared chalcogenide glasses", "design": {"base": "Te", "second": "Ge", "second_percent": 39, "third": null, "third_percent": 0, "fourth": null, "fourth_percent": 0}, "nominal_atomic_percent": {"Ge": 39.0, "Te": 61.0}, "method": "One cell of this glass, which learned potentials quenched from the melt and DFT then relaxed. One cell's values scatter about the glass's. The melts were cooled under a load, which was chosen to bring six trial glasses near their measured densities. So fast a quench leaves more disorder than a real glass has, and the composition may really crystallise or unmix. VASP then calculated the cells in r²SCAN+rVV10 at one k-point, without spin. A cell counts as relaxed if no force is over 0.15 eV/Å. A learned potential proposes how the ions follow a strain or a field, and directions in which it slides are pinned. That can leave one cell's modulus a fifth too high. The moduli are Voigt's averages, an upper bound. Neighbours are counted within 0.4 Å of the sum of their covalent radii but not across four-membered rings, and their means are over the atoms. The mean bond length averages each kind of bond's median. The formation energy is from the elements' crystals and molecules, whose runs had their own cutoff and k-meshes, with no correction. The electrons' responses are plain r²SCAN's. The spectrum is of independent electrons on a finer mesh, with the empty bands raised by HSE06's shift. Tauc's line is fitted where α is 100,000 to 400,000 per cm. The index is at 1550 nm, from that spectrum alone. The index leaves out the defects' absorption, below the Tauc gap or under 0.25 eV in r²SCAN. A nearly gapless cell's index can be a fifth from the others'.", "check_against_measurements": {"summary": "Against measurements on chalcogenide films and glasses, this method's mean error, and its root-mean-square error in a change, were: density 3% low and 4% (32 cases, and 1 with no value); Young's modulus 14% low and 20% (32 cases); index 7% high and 11% (18 cases); dielectric constant κ 4% high and 24% (8 cases, and 2 with no value); Tauc gap 22% low and 29% (27 cases). Over amorphous materials of all sorts, they were 1% high and 2% for 50 bond lengths, and 1% high and 13% for 53 coordination numbers. Between like materials the Tauc gap did no better than predicting no change. There were too few cases to judge dielectric constant κ. No formation energy or thermal conductivity was compared.", "properties": {"density": {"bar": "met", "least_change_taken_as_resolved": "10%"}, "Young's modulus": {"bar": "missed, with an error in a change of 20%, against a bar of 13% and 44% for predicting no change", "least_change_taken_as_resolved": "22%"}, "refractive index": {"bar": "missed, with an error in a change of 11%, against a bar of 3.5% and 22% for predicting no change", "least_change_taken_as_resolved": "13%"}, "mean bond length": {"bar": "missed, with an error in a change of 2.7% among films, against a bar of 2% and 22% for predicting no change", "least_change_taken_as_resolved": "4%"}, "mean coordination number": {"bar": "missed, with an error in a change of 13% (15% among films), against a bar of 10% and 69% for predicting no change", "least_change_taken_as_resolved": "17%"}}, "failed": {"Tauc gap, between like materials": "an error in a change of 29%, against a bar of 9% and 24% for predicting no change"}}, "atoms_in_the_cell": {"Ge": 39, "Te": 61}, "density_g_per_cm3": 5.644, "youngs_modulus_gpa": 29.679, "mean_coordination": 2.76, "mean_bond_length_angstrom": 2.707, "formation_energy_ev_per_atom": 0.048, "bulk_modulus_gpa": 21.885, "shear_modulus_gpa": 11.648, "failures": [], "structure_from_the_learned_potential": {"cubic_cell_side_angstrom": 14.59, "positions_angstrom": {"Ge": [[2.765, 14.519, 10.904], [4.003, 4.53, 13.837], [6.234, 3.161, 3.444], [7.482, 4.796, 8.441], [8.512, 5.47, 0.392], [6.372, 7.012, 1.646], [6.035, 0.393, 9.689], [11.025, 9.557, 0.261], [6.406, 12.193, 5.37], [8.308, 10.53, 3.059], [0.007, 3.758, 6.145], [4.204, 3.775, 6.672], [1.994, 12.48, 12.27], [1.133, 10.589, 13.729], [0.091, 1.711, 12.949], [10.564, 13.051, 5.276], [6.354, 8.552, 5.658], [13.754, 8.148, 7.212], [5.935, 14.174, 13.329], [9.075, 13.481, 1.016], [9.067, 5.215, 4.372], [0.0, 3.072, 2.244], [11.871, 6.042, 13.502], [11.119, 3.555, 11.052], [8.872, 11.709, 8.284], [2.909, 10.087, 6.012], [2.03, 8.546, 9.807], [12.887, 6.329, 2.956], [4.085, 8.7, 12.819], [13.333, 0.757, 9.623], [10.063, 1.336, 7.93], [13.098, 13.073, 13.881], [5.331, 14.411, 2.446], [9.113, 8.115, 8.368], [13.744, 1.448, 5.311], [9.242, 14.172, 11.646], [6.33, 6.248, 11.493], [11.553, 7.814, 4.368], [13.083, 10.437, 11.045]], "Te": [[14.141, 11.216, 1.037], [0.093, 14.196, 6.966], [1.659, 4.303, 3.936], [12.275, 3.844, 3.193], [2.278, 11.483, 3.969], [13.438, 7.282, 0.605], [8.493, 11.042, 0.298], [11.047, 13.204, 9.195], [3.882, 6.077, 1.408], [6.721, 4.237, 13.302], [1.237, 14.441, 14.281], [8.214, 0.79, 14.025], [11.211, 11.3, 12.645], [5.189, 10.561, 7.237], [14.562, 12.556, 10.563], [5.33, 3.472, 9.138], [9.492, 8.065, 2.821], [9.888, 7.695, 13.122], [4.795, 12.705, 0.557], [6.594, 8.352, 13.313], [13.262, 9.746, 4.614], [6.358, 5.68, 4.269], [6.477, 7.184, 8.137], [10.641, 3.866, 14.119], [8.624, 3.249, 2.42], [7.874, 14.145, 3.26], [6.844, 12.73, 11.377], [0.42, 6.164, 8.734], [2.019, 2.293, 7.263], [5.776, 9.475, 2.844], [13.321, 5.334, 11.448], [12.226, 1.084, 12.254], [3.345, 6.395, 11.827], [11.15, 1.045, 5.048], [12.232, 2.979, 8.477], [3.082, 6.581, 7.789], [7.512, 13.781, 7.359], [0.248, 0.626, 3.009], [3.66, 7.662, 5.22], [8.64, 3.459, 6.553], [2.906, 9.298, 0.455], [9.131, 10.151, 6.212], [1.124, 10.316, 7.872], [3.796, 10.538, 10.985], [4.517, 1.444, 12.208], [0.117, 8.73, 12.136], [0.269, 3.912, 14.358], [11.527, 14.299, 1.337], [11.813, 11.944, 3.157], [9.123, 5.709, 10.273], [3.74, 13.73, 8.673], [8.658, 1.856, 10.395], [4.074, 13.841, 4.741], [5.828, 1.631, 5.585], [8.231, 10.061, 10.141], [12.589, 12.289, 6.965], [12.022, 9.065, 9.103], [4.513, 2.226, 1.736], [1.121, 2.116, 10.532], [0.591, 6.912, 4.013], [11.373, 6.518, 6.566]]}}, "structure_relaxed_by_dft": {"cubic_cell_side_angstrom": 14.617, "positions_angstrom": {"Ge": [[2.796, 14.574, 10.849], [3.93, 4.382, 13.895], [6.236, 3.203, 3.412], [7.559, 4.821, 8.429], [8.435, 5.252, 0.424], [6.374, 7.089, 1.537], [6.037, 0.223, 9.613], [11.039, 9.702, 0.346], [6.403, 12.243, 5.332], [8.263, 10.511, 3.058], [0.106, 3.679, 6.232], [4.264, 3.756, 6.673], [2.037, 12.611, 12.395], [1.197, 10.651, 13.823], [0.157, 1.777, 12.975], [10.56, 13.055, 5.253], [6.299, 8.575, 5.564], [13.886, 8.202, 7.25], [5.777, 14.192, 13.308], [8.983, 13.506, 0.951], [9.169, 5.163, 4.411], [0.007, 3.129, 2.247], [11.821, 6.177, 13.54], [11.123, 3.654, 11.094], [9.027, 11.779, 8.346], [2.91, 10.115, 5.967], [2.045, 8.492, 9.969], [12.793, 6.399, 3.077], [4.026, 8.518, 12.846], [13.475, 0.833, 9.696], [10.16, 1.273, 8.101], [13.193, 13.17, 13.922], [5.276, 14.446, 2.472], [9.254, 8.207, 8.394], [13.795, 1.407, 5.234], [9.23, 14.148, 11.653], [6.291, 6.091, 11.447], [11.406, 7.929, 4.459], [13.126, 10.556, 11.136]], "Te": [[14.313, 11.396, 1.157], [0.034, 14.124, 6.898], [1.655, 4.388, 4.003], [12.289, 3.879, 3.221], [2.175, 11.582, 4.016], [13.387, 7.322, 0.699], [8.457, 11.019, 0.31], [11.122, 13.301, 9.33], [3.946, 5.99, 1.409], [6.662, 4.103, 13.317], [1.446, 14.601, 14.323], [8.097, 0.76, 13.949], [11.262, 11.502, 12.733], [5.194, 10.598, 7.196], [0.06, 12.618, 10.632], [5.404, 3.506, 9.158], [9.53, 8.09, 2.657], [9.961, 7.926, 13.131], [4.74, 12.663, 0.632], [6.559, 8.202, 13.309], [13.282, 9.766, 4.657], [6.437, 5.693, 4.277], [6.65, 7.257, 8.101], [10.656, 3.918, 14.135], [8.608, 3.158, 2.297], [7.855, 14.226, 3.216], [6.836, 12.697, 11.361], [0.658, 5.966, 8.434], [2.155, 2.156, 7.211], [5.717, 9.525, 2.794], [13.166, 5.531, 11.425], [12.299, 1.109, 12.253], [3.233, 6.198, 11.817], [11.169, 1.047, 5.156], [12.277, 3.023, 8.554], [3.317, 6.6, 7.945], [7.595, 13.796, 7.378], [0.129, 0.601, 2.847], [3.652, 7.644, 5.274], [8.753, 3.429, 6.576], [2.856, 9.16, 0.455], [9.219, 10.141, 6.281], [1.122, 10.161, 7.9], [3.81, 10.371, 10.988], [4.5, 1.549, 12.099], [0.086, 8.827, 12.265], [0.226, 4.022, 14.377], [11.448, 14.298, 1.276], [11.86, 11.982, 3.109], [9.146, 5.732, 10.331], [3.742, 13.573, 8.653], [8.649, 1.86, 10.428], [4.11, 13.912, 4.822], [5.988, 1.658, 5.574], [8.3, 10.163, 10.211], [12.614, 12.267, 6.944], [12.152, 9.237, 9.119], [4.411, 2.255, 1.769], [1.187, 2.196, 10.556], [0.527, 6.993, 4.07], [10.859, 6.512, 6.579]]}}, "run_times": ["melt and quench on a learned NEP in LAMMPS, and an anneal on PET-MAD-S 1.6, 6 runs (100 atoms): 692 to 911 s each on 4 vCPUs (Intel Xeon).", "r²SCAN+rVV10 relaxation in VASP, 6 runs (100 atoms): 716 to 2,021 s each on 16 vCPUs (AMD EPYC, Intel Xeon).", "r²SCAN response to a field in VASP, 3 runs (100 atoms): 1,626 to 4,010 s each on 16 vCPUs (AMD EPYC, Intel Xeon).", "r²SCAN+rVV10 force constants in VASP, 3 runs (100 atoms): 577 to 1,192 s each on 16 vCPUs (AMD EPYC, Intel Xeon).", "r²SCAN+rVV10 elastic constants in VASP, 6 runs (100 atoms): 863 to 1,800 s each on 16 vCPUs (AMD EPYC, Intel Xeon).", "HSE06 levels in VASP, 4 runs (100 atoms): 159 to 262 s each on 16 vCPUs (AMD EPYC).", "r²SCAN optical spectrum in VASP, 4 runs (100 atoms): 444 to 688 s each on 16 vCPUs (AMD EPYC, Intel Xeon).", "r²SCAN response to a field in VASP, with no result: 112 s on 16 vCPUs (AMD EPYC)."]}